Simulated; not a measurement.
{"property": "hyperfine couplings of a paramagnetic defect, as ESR and ENDOR would see them", "host": "α-Al₂O₃", "formula": "Al2O3", "defect": "Re on a site of Al", "symbol": "Re_Al", "charge": -1, "spin_S": "1/2", "method": "Every coupling is calculated by DFT, and not measured, in the plane-wave PAW program VASP 6.6.1 (a patched build), with the tensors as in Szász, Hornos, Marsman and Gali (Phys. Rev. B 88, 075202). Each is under its method's name: the screened hybrid HSE06; DD-PBE0, an unscreened hybrid with a share of 1/ε∞ = 0.322 of exact exchange (with ε∞ from r²SCAN in our DFT code); the meta-GGA r²SCAN; or the GGA PBEsol. With less exact exchange a trapped carrier tends to spread further. The cell has 190 sites, on r²SCAN's lattice from our DFT code, with the Γ point alone, a cutoff of 400 eV and the PAW files Al_GW, O and Re_pv. The starting structure and the spin came from an earlier search over sites, shapes and spins, in r²SCAN and HSE06 in our DFT code. HSE06 relaxed it at that spin, aiming at forces under 0.05 eV/Å. Each method was then made self-consistent at that one structure and spin, from HSE06's orbitals. The contact term includes VASP's perturbative term for the core's polarisation at O and Re, which VASP finds with a GGA's potential in every method. It leaves out the frozen core's polarisation at Al. No quadrupole coupling is given for Re, as the field gradient there depends too much on the PAW file or on spin–orbit coupling. The calculation is scalar-relativistic, with no spin–orbit coupling, and so has no g shift and no orbital term. It has no vibrations either. Nuclear spins, moments and abundances are from EasySpin's table, after Stone (IAEA INDC(NDS)-0658 and 0650).", "lab_check": "For transition-metal guests' own nuclei, the method missed its check against 28 measured couplings: HSE06's median error in a coupling's size was 39%, with 8 within 30%. DD-PBE0's was 39%, r²SCAN's 51% and PBEsol's 48%. Even the 16 d³ and d⁵ ions of V to Fe, which have little orbital moment, were all too small in size in HSE06, by 30 to 57%. The 5 d⁷ and d⁸ ions of Co, Ni and Cu, whose orbital term is left out, were all too large, by 15 to 216%. For nuclei other than transition-metal guests' own, the method passed its check against 73 measured couplings of 45 centres: HSE06's median error in a coupling's size was 7%, with 65 within 30%. DD-PBE0's was 7%, r²SCAN's 10% and PBEsol's 19%. HSE06's median error in 16 measured quadrupole couplings' sizes was 8%, and 58 of 71 centres had the point group of their source's model. Signs weren't checked, and many of the measured values were read from abstracts or from others' tables. Another 8 measured centres have no finished calculation.", "known_error": "In tests in HSE06 on a few centres, the largest coupling of the atom with the most spin changed by up to 7% in a cell twice as large (5 centres, in SiC, AlN, Si₃N₄ and HfO₂), by up to 3% with a higher cutoff and finer grids (9 centres), and by under 1% when relaxed further (10). In the first two of those tests, weaker couplings changed by up to 11% and 6%. All of those were at the Γ point. For five more centres in smaller cells of InGaZnO₄, In₂O₃ and ZnO, three of them at a mean-value point, the higher cutoff and finer grids changed none by over 4%. In narrower gaps the spin reaches further, and the errors are larger: for Se⁺ in Si, in PBEsol, 512 sites on a mesh changed the nearest Si's coupling by about 20%, and a weaker one by over a factor of two. Each PAW file was tested on a few small radicals or free ions, against all-electron X2C in PySCF in the same functional, with the coupling's operator by our own code. Each isotope below has VASP's error in a for the worst test with s-like spin, and for the worst with pure p or d spin, whose a comes from polarisation alone, where there was such a test. Those errors are percentages of the all-electron HSE06 value, and a positive one lies on the side away from zero. With p or d spin, much of r²SCAN's and PBEsol's difference from HSE06 in a is this error in the core's treatment, so b and the atoms' spins compare the functionals more fairly. The field gradients weren't tested in that way. Quadrupole couplings of B, Zn, Ga, Ge and In may be somewhat off. Searching 47 defects again, with three times the random moves, found a state that was over 0.1 eV lower at 5 of their 154 stable charges (3%), all in oxides.", "definitions": "Couplings are for H = S·A·I, with the state's whole spin S, and include the sign of the isotope's magnetic moment. The isotropic part a is the contact term. The axial part b is half of the dipolar principal value of largest size, so an axial tensor has a + 2b along its axis and a − b across it. At g = 2, 28.0 MHz splits a line by 1 mT. Vzz is the electric field gradient's principal value of largest size, and η is |Vxx − Vyy|/|Vzz|. In the methods other than HSE06, b and Vzz are from the principal values whose axes lie nearest to HSE06's. An atom's spin is the net spin, in electrons, of all the space that is nearer to it than to any other atom, so a vacancy's is shared among its neighbours. The parts by angular momentum are those within its PAW sphere, which misses much of a diffuse orbital and can take in some of a neighbour's. Places are in Å from the defect's middle. They and the axes are in the Cartesian frame of the primitive cell below. A small v is a vacancy.", "notes": ["Spin lies in the d shell of Re. Except in high-spin d⁵ and octahedral d³, the missing orbital term can change its couplings by up to a factor of three, or even their sign.", "No a is given for Re. ", "Re's b may be too large, through its PAW file.", "The quadrupole coupling of Al may be somewhat too small, through its PAW file."], "structure_in_HSE06": {"in_words": "One Re lies on a 6-fold site of Al, with 6 O at 2.08 to 2.13 Å and 1 Al at 2.58 Å.", "atoms_as_element_x_y_z_spin": ["Re 0.00 0.00 0.00 0.78", "O -0.80 1.63 1.01 0.05", "O -1.57 -0.06 -1.37 0.05", "O 1.84 -0.16 0.98 0.05", "O 0.83 -1.38 -1.35 0.04", "O -1.03 -1.56 1.01 0.00", "O 0.80 1.38 -1.41 0.00", "Al 0.04 -0.01 -2.58 0.00"]}, "spin_on_all_atoms_by_element": {"HSE06": {"Al": 0.02, "O": 0.2, "Re": 0.78}, "DD-PBE0": {"Al": 0.02, "O": 0.19, "Re": 0.78}, "r²SCAN": {"Al": 0.02, "O": 0.21, "Re": 0.77}, "PBEsol": {"Al": 0.03, "O": 0.23, "Re": 0.74}}, "isotopes": {"¹⁸⁷Re": {"I": "5/2", "γ/2π_MHz/T": 9.817, "Q_barn": 2.07, "natural_abundance_percent": 62.6, "tests_on_radicals": {"with pure d spin": {"all_electron_a_in_HSE06_MHz": -1908, "VASP's_error_percent": {"HSE06": -3, "r²SCAN": 2, "PBEsol": 18}}}}, "²⁷Al": {"I": "5/2", "γ/2π_MHz/T": 11.103, "Q_barn": 0.1466, "natural_abundance_percent": 100.0, "tests_on_radicals": {"with s-like spin": {"all_electron_a_in_HSE06_MHz": 640, "VASP's_error_percent": {"HSE06": -1, "r²SCAN": -5, "PBEsol": 0}}, "with pure p spin": {"all_electron_a_in_HSE06_MHz": -118, "VASP's_error_percent": {"HSE06": 4, "r²SCAN": 11, "PBEsol": -4}}, "VASP's_error_in_b_in_HSE06_percent": 0}}, "¹⁷O": {"I": "5/2", "γ/2π_MHz/T": -5.774, "Q_barn": -0.0256, "natural_abundance_percent": 0.038, "tests_on_radicals": {"with s-like spin": {"all_electron_a_in_HSE06_MHz": -275, "VASP's_error_percent": {"HSE06": 3, "r²SCAN": 15, "PBEsol": 6}}, "with pure p spin": {"all_electron_a_in_HSE06_MHz": -58.8, "VASP's_error_percent": {"HSE06": 5, "r²SCAN": 69, "PBEsol": 19}}, "VASP's_error_in_b_in_HSE06_percent": 2}}}, "about_the_shells": "No symmetry was imposed on the runs. The approximate point group has those of the crystal's operations that keep the nearby atoms within 0.07 Å (0.2 Å in a flexible network, if its bonds match), and the main spins and their couplings within 15%, in HSE06 or on a mesh if one was run. Spins and tensors are averaged over it, since the supercell and its k-point often have less symmetry than the defect. Where they split like nuclei by more than that, the group found is too low. A shell is the nuclei of one element that lie about as far from the defect's middle and whose principal values match within about 5% of the largest, by symmetry or by chance. Its values are their mean, and its place, neighbours and axis are those of one of them. Only the defect's own atoms, those with the most spin and the most strongly coupled are given, and none that lies nearly as close to the defect's image in the next cell. The values are for one frozen structure, whose spin can be gathered on fewer atoms than ESR finds. A real centre that hops or tunnels between like distortions shows their average, and one on another of the host's sites may differ.", "approximate_point_group": "C1", "shells": [{"nucleus": "¹⁸⁷Re", "count": 1, "role": "the defect's own and the one with the most spin in HSE06", "place_Å": "0.00 0.00 0.00", "neighbours": "6 O at 2.08 to 2.13 Å", "spin_on_each_atom": {"HSE06": 0.777, "DD-PBE0": 0.784, "r²SCAN": 0.771, "PBEsol": 0.741}, "spin_in_its_sphere_in_HSE06": {"s": 0.008, "p": 0.008, "d": 0.788}, "axial_b_MHz": {"HSE06": -230, "DD-PBE0": -231, "r²SCAN": -207, "PBEsol": -229}, "axis_of_b_in_HSE06": "0.30 0.75 -0.59"}, {"nucleus": "²⁷Al", "count": 1, "place_Å": "-0.01 2.74 2.26", "from_the_nearest_atom_with_the_most_spin_Å": 3.55, "neighbours": "6 O at 1.85 to 2.00 Å", "spin_on_each_atom": {"HSE06": 0.004, "DD-PBE0": 0.004, "r²SCAN": 0.004, "PBEsol": 0.005}, "spin_in_its_sphere_in_HSE06": {"s": 0.002, "p": 0.002, "d": 0.001}, "isotropic_a_MHz": {"HSE06": 18.0, "DD-PBE0": 17.1, "r²SCAN": 18.4, "PBEsol": 22.9}, "axial_b_MHz": {"HSE06": 1.29, "DD-PBE0": 1.26, "r²SCAN": 1.3, "PBEsol": 1.44}, "principal_values_in_HSE06_MHz": [20.6, 16.8, 16.6], "axis_of_b_in_HSE06": "0.24 0.73 0.65", "quadrupole_coupling_eQVzz/h_MHz": {"HSE06": -5.4, "DD-PBE0": -5.46, "r²SCAN": -5.21, "PBEsol": -5.13}, "η_in_HSE06": 0.32}, {"nucleus": "¹⁷O", "count": 1, "place_Å": "-1.57 -0.06 -1.37", "from_the_nearest_atom_with_the_most_spin_Å": 2.08, "neighbours": "3 Al at 1.81 to 2.01 Å and 1 Re at 2.08 Å", "spin_on_each_atom": {"HSE06": 0.048, "DD-PBE0": 0.047, "r²SCAN": 0.048, "PBEsol": 0.054}, "spin_in_its_sphere_in_HSE06": {"s": 0.001, "p": 0.019}, "isotropic_a_MHz": {"HSE06": -6.66, "DD-PBE0": -6.72, "r²SCAN": -11.2, "PBEsol": -6.04}, "core's_part_of_a_in_HSE06_MHz": 3.45, "axial_b_MHz": {"HSE06": -6.33, "DD-PBE0": -6.22, "r²SCAN": -5.93, "PBEsol": -6.8}, "principal_values_in_HSE06_MHz": [-19.3, -1.12, 0.45], "axis_of_b_in_HSE06": "0.72 -0.59 -0.38", "quadrupole_coupling_eQVzz/h_MHz": {"HSE06": 2.16, "DD-PBE0": 2.17, "r²SCAN": 2.02, "PBEsol": 1.97}, "η_in_HSE06": 0.75}, {"nucleus": "¹⁷O", "count": 1, "place_Å": "1.84 -0.16 0.98", "from_the_nearest_atom_with_the_most_spin_Å": 2.09, "neighbours": "3 Al at 1.81 to 1.93 Å and 1 Re at 2.09 Å", "spin_on_each_atom": {"HSE06": 0.049, "DD-PBE0": 0.049, "r²SCAN": 0.05, "PBEsol": 0.055}, "spin_in_its_sphere_in_HSE06": {"p": 0.015}, "isotropic_a_MHz": {"HSE06": -2.03, "DD-PBE0": -2.14, "r²SCAN": -7.15, "PBEsol": -1.15}, "core's_part_of_a_in_HSE06_MHz": 2.95, "axial_b_MHz": {"HSE06": -5.74, "DD-PBE0": -5.65, "r²SCAN": -5.58, "PBEsol": -6.12}, "principal_values_in_HSE06_MHz": [-13.5, 4.67, 2.77], "axis_of_b_in_HSE06": "-0.09 0.55 0.83", "quadrupole_coupling_eQVzz/h_MHz": {"HSE06": 2.87, "DD-PBE0": 2.86, "r²SCAN": 2.79, "PBEsol": 2.83}, "η_in_HSE06": 0.53}, {"nucleus": "²⁷Al", "count": 1, "place_Å": "-2.39 1.37 -2.12", "from_the_nearest_atom_with_the_most_spin_Å": 3.47, "neighbours": "6 O at 1.81 to 1.98 Å", "spin_on_each_atom": {"HSE06": 0.003, "DD-PBE0": 0.003, "r²SCAN": 0.003, "PBEsol": 0.004}, "spin_in_its_sphere_in_HSE06": {"s": 0.001, "p": 0.001, "d": 0.001}, "isotropic_a_MHz": {"HSE06": 11.4, "DD-PBE0": 10.8, "r²SCAN": 13.2, "PBEsol": 15.4}, "axial_b_MHz": {"HSE06": 0.95, "DD-PBE0": 0.93, "r²SCAN": 1.0, "PBEsol": 1.05}, "principal_values_in_HSE06_MHz": [13.3, 10.6, 10.3], "axis_of_b_in_HSE06": "0.41 -0.64 0.65", "quadrupole_coupling_eQVzz/h_MHz": {"HSE06": -4.25, "DD-PBE0": -4.3, "r²SCAN": -4.08, "PBEsol": -4.04}, "η_in_HSE06": 0.52}, {"nucleus": "²⁷Al", "count": 1, "place_Å": "2.41 1.36 1.77", "from_the_nearest_atom_with_the_most_spin_Å": 3.28, "neighbours": "6 O at 1.81 to 2.00 Å", "spin_on_each_atom": {"HSE06": 0.003, "DD-PBE0": 0.003, "r²SCAN": 0.003, "PBEsol": 0.004}, "spin_in_its_sphere_in_HSE06": {"s": 0.001, "p": 0.001, "d": 0.001}, "isotropic_a_MHz": {"HSE06": 9.77, "DD-PBE0": 9.33, "r²SCAN": 9.72, "PBEsol": 12.9}, "axial_b_MHz": {"HSE06": 0.79, "DD-PBE0": 0.78, "r²SCAN": 0.77, "PBEsol": 0.86}, "principal_values_in_HSE06_MHz": [11.3, 9.29, 8.67], "axis_of_b_in_HSE06": "0.51 0.78 0.37", "quadrupole_coupling_eQVzz/h_MHz": {"HSE06": -4.06, "DD-PBE0": -4.1, "r²SCAN": -3.91, "PBEsol": -3.85}, "η_in_HSE06": 0.67}, {"nucleus": "¹⁷O", "count": 1, "place_Å": "-0.80 1.63 1.01", "from_the_nearest_atom_with_the_most_spin_Å": 2.08, "neighbours": "3 Al at 1.79 to 1.94 Å and 1 Re at 2.08 Å", "spin_on_each_atom": {"HSE06": 0.049, "DD-PBE0": 0.048, "r²SCAN": 0.051, "PBEsol": 0.056}, "spin_in_its_sphere_in_HSE06": {"p": 0.013}, "isotropic_a_MHz": {"HSE06": 2.6, "DD-PBE0": 2.38, "r²SCAN": -2.26, "PBEsol": 2.96}, "core's_part_of_a_in_HSE06_MHz": 2.68, "axial_b_MHz": {"HSE06": -5.44, "DD-PBE0": -5.34, "r²SCAN": -5.46, "PBEsol": -6.03}, "principal_values_in_HSE06_MHz": [8.85, -8.27, 7.23], "axis_of_b_in_HSE06": "0.82 0.10 0.57", "quadrupole_coupling_eQVzz/h_MHz": {"HSE06": 2.54, "DD-PBE0": 2.54, "r²SCAN": 2.58, "PBEsol": 2.36}, "η_in_HSE06": 0.6}, {"nucleus": "²⁷Al", "count": 1, "place_Å": "0.02 -2.80 -2.11", "from_the_nearest_atom_with_the_most_spin_Å": 3.51, "neighbours": "6 O at 1.81 to 1.99 Å", "spin_on_each_atom": {"HSE06": 0.002, "DD-PBE0": 0.001, "r²SCAN": 0.002, "PBEsol": 0.002}, "spin_in_its_sphere_in_HSE06": {"s": 0.001, "p": 0.001}, "isotropic_a_MHz": {"HSE06": 6.72, "DD-PBE0": 6.31, "r²SCAN": 9.41, "PBEsol": 7.59}, "axial_b_MHz": {"HSE06": 0.8, "DD-PBE0": 0.79, "r²SCAN": 0.89, "PBEsol": 0.81}, "principal_values_in_HSE06_MHz": [8.31, 5.97, 5.86], "axis_of_b_in_HSE06": "0.09 0.89 0.45", "quadrupole_coupling_eQVzz/h_MHz": {"HSE06": -4.12, "DD-PBE0": -4.17, "r²SCAN": -3.91, "PBEsol": -3.94}, "η_in_HSE06": 0.56}], "agreement_between_methods": {"about": "Each is against HSE06. The overlap is 1 − Σ|s − s′|/Σ(|s| + |s′|) over all atoms, and is 1 where their spins are the same. The counts and the mean are over the shells above that have a principal value of 5 MHz or more in HSE06, and the mean is of the changes' sizes, in the principal value whose axis lies nearest to that of HSE06's largest.", "DD-PBE0": {"overlap_of_the_atoms'_spins": 0.99, "shells_with_the_same_sign_of_a": "7 of 7", "same_strongest_shell": true, "mean_change_in_the_largest_principal_value_percent": 3}, "r²SCAN": {"overlap_of_the_atoms'_spins": 0.99, "shells_with_the_same_sign_of_a": "6 of 7", "same_strongest_shell": false, "mean_change_in_the_largest_principal_value_percent": 24}, "PBEsol": {"overlap_of_the_atoms'_spins": 0.96, "shells_with_the_same_sign_of_a": "7 of 7", "same_strongest_shell": true, "mean_change_in_the_largest_principal_value_percent": 15}}, "host_crystal": {"space_group": "R-3c", "primitive_cell_Å": ["-4.7596 0.0000 0.0000", "2.3798 -4.1219 0.0000", "-2.3798 1.3740 4.3321"], "supercell_matrix": [[-2, -3, -1], [0, 2, -1], [3, 0, -1]], "nearest_image_Å": 12.7}, "run_times": ["a rough start in PBEsol or PBEsol+U, an HSE06 relaxation, and the couplings in HSE06 and then in the three other methods, in VASP (190 atoms): 5,486 s on 16 vCPUs (AMD EPYC)."]}